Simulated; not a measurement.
{"formula": "SrVO2(SeO3)F", "space_group": "Pbca", "property": "point defect", "of": {"defect": "N on O's site", "site": ["O", "8c", 0.2288, 0.0387, 0.0575]}, "method": {"name": "r²SCAN supercell at one k-point, searched from several starting structures in PBEsol, corrected for its size, and set against HSE06's band edges", "program": "VASP 6.6.1, with our DFT code for the band edges and the permittivity, and pydefect 0.10.1 for the correction", "known_error": "Twenty-four acceptors' levels were 0.26 eV from measured ones on average, and mostly too deep; formation energies were 0.5 eV off for Schottky and Frenkel pairs, nearly all in halides, and a like calculation of neutral oxygen vacancies was 0.8 eV off."}, "notes": ["F₂, N₂ and O₂ are taken as no richer than at 1000 K and 1 bar, and all else is at 0 K.", "The remaining notes are on the crystal's structure and ground state.", "In our tests on thirteen oxides of pentavalent V, the gap in r²SCAN was from 13% narrower than the measured one to 30% wider, and more often wider."], "caution": "Some of these results are doubtful; see the notes after them.", "structure": {"cell": {"a": 8.033, "b": 12.888, "c": 9.806}, "sites": [["Sr", "8c", 0.136, 0.1792, 0.2341], ["V", "8c", 0.0862, 0.5962, 0.9511], ["Se", "8c", 0.1707, 0.5915, 0.5542], ["O", "8c", 0.0484, 0.0158, 0.373], ["O", "8c", 0.1284, 0.6122, 0.391], ["O", "8c", 0.1363, 0.1545, 0.5692], ["O", "8c", 0.1859, 0.6684, 0.8428], ["O", "8c", 0.2288, 0.0387, 0.0575], ["F", "8c", 0.0982, 0.7011, 0.1061]], "relaxed_in": "r²SCAN", "starting_structure": "a measured one from the Crystallography Open Database"}, "values": {"host_band_gap_eV": 4.49, "stable_charges": [3, 1, 0, -1], "further_charges_may_be_stable": true, "transition_levels": [{"charges": "+3/+1", "above_valence_band_eV": 0.96, "below_conduction_band_eV": 3.53}, {"charges": "+1/0", "above_valence_band_eV": 1.99, "below_conduction_band_eV": 2.5}, {"charges": "0/-1", "above_valence_band_eV": 2.17, "below_conduction_band_eV": 2.32}], "formation_energy_with_fermi_level_at_valence_band_top_eV": {"+3": 0.3, "+2": 1.26, "+1": 2.22, "0": 4.2, "-1": 6.37}, "formation_energy_with_fermi_level_in_mid_gap_eV": 4.13, "growth_for_these_energies": {"favours_the_defect": "most", "chemical_potentials_from_elements_at_0_K_eV": {"N": -1.03, "O": -1.25}, "in_equilibrium_with": ["N₂ gas at 1000 K and 1 bar", "elemental Se", "solid SrF₂ from the Materials Project", "solid SrV₂O₆ from the Materials Project"]}, "unpaired_electrons": {"+3": 0, "+1": 0, "0": 1, "-1": 0}, "capture_of_a_carrier": {"charge_before": 0, "captures": "electron", "zero_phonon_line_eV": 2.32, "relaxation_energy_eV": 1.07, "mean_phonon_energy_meV": 54, "huang_rhys_factor": 19.7, "classical_barrier_to_nonradiative_capture_eV": 0.36, "emission_peak_if_radiative_eV": 1.25, "emission_width_at_300_K_eV": 0.64}}, "ground_state": {"method": "r²SCAN", "program": "our DFT code", "energy_above_hull_meV_per_atom": 0, "magnetic_order": "none"}, "notes_on_the_results": {"notes": ["Charges from +3 to −1 were calculated, in a supercell of 144 atoms whose images lie 12.7 Å apart. There, at one mean-value k-point, away from Γ, VASP relaxed 17 defect structures with PBEsol, and then, with r²SCAN, the best at each charge that the defect held. A relaxation stops, often at its first step in the second functional, once it is predicted to gain under 4 meV more in the first or 8 meV in the second, and that gain is counted. One that runs out of steps may have up to 50 meV left. The size correction (after Kumagai and Oba) uses a static permittivity of 7.0 to 12.9 by axis. Of three sites it is on the one that is lowest at a charge of −1, by 0.48 and 0.54 eV in PBEsol. Its other charges were started only there, and on another site its levels may differ. Of the five sites that O has, only three were calculated.", "Aligned by the mean electrostatic potential, HSE06's valence-band top lies 0.66 eV below r²SCAN's, and its conduction-band bottom 0.56 eV above r²SCAN's, whose gap is 3.27 eV with the supercell's settings. Unless it is said below, a deep level stays put while those edges move, so its depth changes by that edge's shift.", "The level (+3/+1) takes more than one electron at once, but there the charge +2 lies 0.00 eV higher, so near that a negative U isn't shown.", "At a charge of −1, it has 1 Se at 1.72 Å, 1 V at 1.88 Å and 1 Sr at 2.57 Å, where O had 1 Se at 1.74 Å, 1 V at 1.96 Å and 1 Sr at 2.61 Å. At a charge of 0, with one unpaired electron and 64% of the atoms' spin on one N, it has 1 Se at 1.80 Å, 1 V at 1.98 Å and 1 Sr at 2.65 Å, where O had 1 Se at 1.74 Å, 1 V at 1.96 Å and 1 Sr at 2.61 Å. At a charge of +1, it has 1 O at 1.41 Å, 1 V at 1.98 Å and 1 Sr at 2.78 Å, where O had 1 Se at 1.74 Å, 1 V at 1.96 Å and 1 Sr at 2.61 Å (of which 1 Se is now 1.95 Å away), and lies 0.7 Å off the site, and one O atom has moved 0.7 Å towards the defect's site. At a charge of +3, it has 2 O at 1.29 to 1.36 Å, where O had 1 Se at 1.74 Å, 1 V at 1.96 Å and 1 Sr at 2.61 Å (of which 1 Sr is now 3.28 Å away, 1 V is now 2.18 Å away and 1 Se is now 2.58 Å away), and lies 1.6 Å off the site, and one F atom has moved 2.2 Å off its site.", "At a charge of 0 the defect can capture an electron from the conduction-band bottom, which frees 2.32 eV. The atoms then move, by 2.8 amu^½ Å in mass-weighted distance, and give 1.07 eV to phonons, so the emission peaks at 1.25 eV. Of that relaxation, 0.30 eV is the correction for the cell's size, mostly for the ions' polarisation beyond it. The motion and its forces are only those within the cell. By the forces that set off that motion, the phonons' mean energy is 54 meV, and so the Huang–Rhys factor is 20. That makes the band 0.57 eV wide at half its height in the cold, and 0.64 eV at 300 K. The two states' parabolas cross 0.36 eV up, which is the classical barrier to capture without light. Any error in HSE06's gap passes into these energies. Stiff modes rule the phonons' mean energy, so the Huang–Rhys factor is a lower bound. The electron is taken from its band's edge, though by this method it first traps itself in this crystal, by 0.97 eV, which would lower the zero-phonon line by as much. In our tests in GaN, this method's emission peaks were 0.15 to 0.9 eV too low.", "The charge 0 is stable by only 0.09 eV, which is within this method's error, so it may not be stable at all. Only the nearest neighbours are listed, so longer bonds may be left out. In such a compound of V, HSE06's gap may be too wide as well as too narrow, and the levels' depths err with it. The edges' error also passes into the formation energies of charged states, and of those with a shallow or localised carrier."]}, "run_times": {"this_property": ["Our DFT code, r²SCAN single point (72 atoms, 12 k-points): 19 s on 16 vCPUs (AMD EPYC).", "Our DFT code, HSE06 single point with band energies (72 atoms, 4 k-points, bands at 1 k-point): 4.0 min on 32 vCPUs (AMD EPYC).", "Our DFT code, r²SCAN single point with band energies (72 atoms, 24 k-points, bands at 4 k-points): 27 s on 16 vCPUs (AMD EPYC).", "Our DFT code, r²SCAN DFPT Γ-point phonons, permittivity and Born charges with their ground state (72 atoms, 12 k-points, further k-points of its own for the field's response): 7.2 min on 16 vCPUs (AMD EPYC).", "pydefect, finite-size charge corrections, 22 runs: 2 to 5 s each on 4 vCPUs, summing to 67 s.", "Its runs, timed or not, include those on the perfect crystal, and any on an element, but not those behind its hull of competing phases."]}}